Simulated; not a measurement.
{"material": "amorphous La₂Si₂O₇", "defect": "Ba in place of La", "method": "These results are calculated by density functional theory, in the hybrid HSE06 unless a key names another functional. The film is modelled by 6 periodic cells, with no surface, which were chosen from 8 for a low energy, a wide gap and few dangling bonds. First the learned potential PET-MAD-S 1.6 quenched them from the melt at about 70 K/ps, with springs to keep hot anions from pairing. r²SCAN then aged each by keeping whichever of over 100 local disturbances lowered it, and r²SCAN+rVV10 relaxed it to zero stress. Plain r²SCAN then relaxed its atoms once more. Each site is a random La atom of a cell. The film only relaxes about the defect, and isn't melted or annealed with it, so an impurity that was there during growth may be bonded otherwise. Our plane-wave PAW DFT code relaxed each charge at fixed volume and spin, first in r²SCAN (500 eV) from distorted starts and from the neighbouring charges' structures, and then in HSE06 (450 eV) from the best of those, at Γ. Spin–orbit coupling and zero-point motion are left out. Charged cells have Kumagai and Oba's correction, and vertical levels that of Gake et al., both in our own code, with the film's dielectric constants from perturbation theory in r²SCAN, at Γ in one to three of its cells.", "known_error": "In our tests, mostly on vacancies, H and main-group guests in oxides and nitrides, a site's thermodynamic level in HSE06 moved by 0.05 eV in VASP at the same structures (root mean square), by 0.2 in a cell four times as large, and by 0.2 with 60% more starts, which moved a mean of six sites by 0.1. Most hardly moved, and a few by 1 eV or more. Those starts moved HSE06's vertical levels by 0.4 eV, and formation energies in both HSE06 and r²SCAN by 0.2, apart from two sites in Si₃N₄. Where we compared them, HSE06's gaps of such cells lay from about 1.5 eV under measured ones (SiO₂ and AlN) to about 1 over (Nb₂O₅), so whether a level near an edge is in a real film's gap isn't settled.", "check_against_measurements": "In HSE06, eleven vertical levels in amorphous oxides were 0.9 eV from measured absorption, photoemission and detrapping energies (root mean square), which misses our bar of 0.6, though an absorption also has the attraction that these leave out. The error in a change was 1.2 eV, against 2.1 for predicting none. HSE06's thermodynamic levels in two silicate glasses failed against redox potentials in melts: under 80% of pairs were in order, and changes were worse than predicting none. A melt compensates each charge and these cells don't, and the errors follow the defect's charge, by about 1 eV for each unit.", "definitions": "A level is the Fermi level at which two relaxed charges are equal in energy, whatever barrier lies between them. A vertical level keeps the atoms of its first charge, and has no attraction between electron and hole. Each method's edges are its own highest filled and lowest empty levels of the same cell with nothing added. They can be tail states, and they and the film's own traps can lie on the miscoordinated atoms that a fast quench leaves. U is the level at which a charge gains an electron less that at which it loses one. It is given only at sites where every carrier is on or beside the defect, and the spin on the Ba changes in both steps with no bond between anions made or broken, so its mean needn't be the difference of the mean levels. A carrier counts as spread if under about half of it lies in a sphere of 15 atoms' volume. So small a cell can't hold a shallow, hydrogen-like state. A state with no unpaired electron is spin-restricted. Each method has its own state of each charge, which is the lowest that it found, except that one with a spread carrier has to be 0.7 eV lower to count, and one with a carrier trapped elsewhere 0.5 eV. Charges that weren't tried can be lower, as the film itself can trap further carriers. A bond is any contact within 0.45 Å of the covalent radii's sum that no third atom bridges at over 80°. Formation energies have the Fermi level at the method's own valence edge, and exchange atoms with bcc Ba and double hcp La. They leave out what the glass itself gained, where undoing the defect shows a gain. If the Ba held all the change, its formal valence would be the charge plus 3. An atom's spin or share is that in its Voronoi cell.", "charges_tried": ["0", "−1"], "site": "2 of 6", "place_angstrom": [8.84, 6.11, 2.24], "bonds_of_the_La_that_was_there_in_r2scan": "O at 2.43, O at 2.43, O at 2.51, O at 2.52, O at 2.53, O at 2.65, O at 2.66, O at 2.92 Å", "the_host_cells_atoms_by_number_of_bonds_in_r2scan": {"La": {"6": 3, "7": 6, "8": 11}, "O": {"2": 3, "3": 46, "4": 21}, "Si": {"4": 20}}, "structure_before_relaxing_made_from_the_r2scan_host": {"lattice_angstrom": [[11.827, -0.189, -0.436], [-0.199, 11.083, 0.387], [-0.418, 0.364, 11.994]], "positions_angstrom": {"La1": [1.03, 6.84, 3.81], "La2": [10.43, 5.67, 6.01], "La3": [8.43, 5.66, 9.57], "La4": [3.99, 1.27, 1.88], "La5": [2.91, 9.39, 6.31], "La6": [5.82, 4.3, 0.14], "La7": [7.05, 10.59, 5.03], "La8": [1.8, 6.75, 9.69], "La9": [2.69, 10.22, 9.88], "La10": [7.77, 9.98, 1.3], "La11": [11.55, 1.12, 1.29], "La12": [2.99, 3.25, 8.86], "La13": [9.23, 2.0, 6.92], "La14": [5.1, 6.84, 8.0], "La15": [2.03, 3.06, 4.61], "La16": [10.99, 10.38, 5.57], "La17": [5.8, 3.87, 4.61], "La18": [10.89, 8.59, 11.68], "La19": [8.29, 9.49, 8.28], "O20": [2.77, 7.09, 5.68], "O21": [8.95, 10.99, 6.29], "O22": [1.11, 5.15, 5.8], "O23": [4.07, 0.0, 7.26], "O24": [2.17, 2.31, 6.85], "O25": [2.13, 4.99, 2.81], "O26": [11.23, 2.18, 9.66], "O27": [1.05, 8.43, 1.99], "O28": [6.11, 4.75, 8.75], "O29": [0.45, 8.97, 9.79], "O30": [10.27, 4.05, 8.0], "O31": [6.45, 2.63, 1.75], "O32": [5.21, 0.39, 9.42], "O33": [1.73, 1.18, 9.04], "O34": [5.89, 10.26, 2.7], "O35": [4.79, 6.58, 1.01], "O36": [1.58, 9.41, 4.34], "O37": [9.56, 0.3, 8.83], "O38": [3.09, 4.09, 12.76], "O39": [-0.1, 6.92, 8.24], "O40": [9.83, 8.36, 1.66], "O41": [7.16, 8.4, 6.33], "O42": [2.78, 8.4, 11.36], "O43": [4.95, 7.71, 3.37], "O44": [5.21, 2.36, 7.78], "O45": [7.23, 3.42, 6.64], "O46": [10.95, 10.37, 3.06], "O47": [11.35, 2.41, 3.29], "O48": [6.78, 0.2, 7.2], "O49": [1.0, 4.36, 9.55], "O50": [6.89, 7.72, 9.32], "O51": [4.47, 0.16, -0.29], "O52": [9.88, 7.75, 9.54], "O53": [4.22, 6.35, 10.51], "O54": [8.41, 6.4, 4.69], "O55": [9.17, 1.73, 11.07], "O56": [7.08, 7.73, 1.85], "O57": [10.85, 7.92, 4.13], "O58": [8.65, 9.45, 3.68], "O59": [6.31, 5.38, 2.65], "O60": [6.08, 6.04, 5.99], "O61": [8.91, 3.49, 2.67], "O62": [4.16, 2.32, 3.9], "O63": [11.52, 1.29, 6.61], "O64": [6.67, 1.3, 11.32], "O65": [3.29, 8.36, 8.47], "O66": [7.57, 3.89, 11.29], "O67": [4.69, 9.82, 4.89], "O68": [1.9, 2.44, 2.27], "O69": [10.53, 5.81, 0.51], "O70": [3.0, 5.49, 7.84], "O71": [7.98, 9.22, 11.2], "O72": [10.54, 4.64, 10.42], "O73": [7.57, 2.56, 9.08], "O74": [4.69, 2.82, 10.55], "O75": [8.45, 6.34, 7.27], "O76": [5.42, 8.64, 11.3], "O77": [10.81, 5.09, 3.42], "O78": [3.41, 9.66, 2.52], "O79": [0.43, 6.75, 11.61], "O80": [10.78, 11.03, 11.55], "O81": [7.37, 1.86, 4.06], "O82": [1.22, 10.73, 7.26], "O83": [10.42, 8.93, 7.3], "O84": [7.2, 6.57, 11.58], "O85": [9.87, 3.5, 5.2], "O86": [1.48, 11.13, 2.13], "O87": [0.69, 4.02, 0.8], "O88": [3.65, 4.54, 5.53], "O89": [8.69, 1.0, 1.83], "Si90": [10.1, 8.98, 3.14], "Si91": [1.76, 9.68, 2.75], "Si92": [4.15, 7.63, 11.54], "Si93": [7.51, 6.82, 5.98], "Si94": [6.5, 3.36, 8.05], "Si95": [2.63, 5.58, 6.24], "Si96": [6.91, 8.04, 10.94], "Si97": [-0.56, 5.61, 12.13], "Si98": [1.21, 1.16, 7.49], "Si99": [10.27, 0.93, 10.11], "Si100": [11.28, 3.74, 9.22], "Si101": [10.29, 3.56, 3.65], "Si102": [7.83, 2.18, 2.52], "Si103": [4.75, 9.32, 3.36], "Si104": [7.74, 2.42, 10.74], "Si105": [2.14, 3.92, 1.61], "Si106": [5.8, 6.87, 2.28], "Si107": [11.1, 8.06, 8.48], "Si108": [5.38, 0.68, 7.8], "Si109": [5.1, 1.28, 10.8], "Ba110": [8.84, 6.11, 2.24]}}, "gap_in_hse06_ev": 5.89, "gap_in_r2scan_ev": 4.62, "levels": [{"charges": "0/−1", "above_valence_edge_in_hse06_ev": 0.59, "below_conduction_edge_in_hse06_ev": 5.3, "above_valence_edge_in_r2scan_ev": 0.3, "notes_on_hse06": ["Here the spin changes on the atoms beside the Ba, and hardly on the Ba itself."]}], "vertical_levels": [{"from_charge": "0", "to_charge": "−1", "above_valence_edge_in_hse06_ev": 2.65, "below_conduction_edge_in_hse06_ev": 3.25}], "states_in_hse06": [{"charge": "0", "unpaired_electrons": 1, "carriers": "on or beside the defect", "lowest_of_the_charges_tried_at_fermi_levels": "below 0.59 eV", "formation_energy_in_r2scan_ev": 4.0, "bonds_of_the_added_Ba": "O at 2.60, O at 2.63, O at 2.64, O at 2.73, O at 2.79, O at 2.85, O at 2.88, O at 2.94, O at 3.17 Å", "atoms_with_most_spin": [{"atom": "O56", "spin": 0.51, "from_the_added_atom_angstrom": 2.7, "bonds": "Si at 1.66, La at 2.54, Ba at 2.73 Å"}, {"atom": "O84", "spin": 0.44, "from_the_added_atom_angstrom": 2.9, "bonds": "Si at 1.65, La at 2.70, La at 2.94, Ba at 2.94 Å"}], "other_minima": [{"uncorrected_energy_over_this_in_hse06_ev": -0.33, "unpaired_electrons": 1, "carriers": "some trapped elsewhere in the film"}, {"uncorrected_energy_over_this_in_hse06_ev": -0.23, "unpaired_electrons": 1, "carriers": "some trapped elsewhere in the film"}], "unpaired_electrons_tried_in_either_method": [1], "starts": {"HSE06": 3, "r²SCAN": 11}, "largest_force_ev_per_angstrom": 0.02, "relaxed_positions_of_atoms_that_moved_over_0.15_angstrom": {"La1": [0.88, 6.46, 3.7], "La2": [10.37, 5.52, 6.09], "La4": [4.39, 1.32, 1.94], "La7": [7.19, 10.49, 4.97], "La8": [1.7, 6.75, 9.5], "La10": [7.89, 10.08, 1.19], "La15": [2.13, 2.91, 4.63], "La16": [11.1, 10.23, 5.68], "La18": [11.5, 8.72, 11.89], "O23": [4.2, -0.07, 7.2], "O25": [2.14, 4.66, 2.85], "O27": [1.47, 8.18, 2.33], "O30": [10.14, 4.04, 8.17], "O35": [4.59, 6.54, 0.92], "O36": [1.53, 9.93, 4.46], "O38": [3.25, 3.89, 12.88], "O39": [-0.33, 6.91, 8.34], "O40": [10.06, 8.65, 1.48], "O42": [2.57, 8.41, 11.3], "O43": [4.95, 7.83, 3.18], "O46": [10.74, 10.5, 3.31], "O52": [9.82, 7.79, 9.76], "O53": [4.01, 6.25, 10.48], "O54": [8.46, 6.35, 4.87], "O56": [6.88, 7.76, 1.45], "O58": [8.52, 9.18, 3.44], "O59": [6.17, 5.44, 2.6], "O61": [8.97, 3.39, 2.76], "O63": [11.55, 1.14, 6.69], "O67": [4.85, 9.77, 4.89], "O68": [2.02, 2.09, 2.23], "O69": [11.14, 5.81, 0.91], "O71": [7.57, 9.46, 11.03], "O72": [10.59, 4.69, 10.58], "O76": [5.09, 8.61, 11.05], "O77": [10.8, 4.99, 3.65], "O78": [3.41, 9.97, 2.68], "O79": [0.66, 6.64, 11.57], "O80": [10.62, 11.01, 11.53], "O82": [1.33, 10.63, 7.42], "O83": [10.31, 8.97, 7.49], "O84": [6.96, 6.81, 11.79], "O85": [9.94, 3.31, 5.28], "O86": [1.05, 10.59, 1.8], "O87": [0.91, 3.83, 0.69], "Si92": [3.9, 7.56, 11.45], "Si96": [6.65, 8.17, 10.9], "Si97": [-0.3, 5.56, 12.23], "Si101": [10.34, 3.44, 3.72], "Si105": [2.24, 3.61, 1.63], "Si106": [5.65, 6.86, 2.11], "Si107": [10.97, 8.08, 8.64]}}, {"charge": "−1", "unpaired_electrons": 0, "lowest_of_the_charges_tried_at_fermi_levels": "above 0.59 eV", "formation_energy_in_r2scan_ev": 4.3, "correction_included_in_hse06_ev": 0.13, "bonds_of_the_added_Ba": "O at 2.65, O at 2.66, O at 2.66, O at 2.66, O at 2.83, O at 2.84, O at 2.86, O at 3.05, O at 3.25 Å", "unpaired_electrons_tried_in_either_method": [0], "starts": {"HSE06": 3, "r²SCAN": 8}, "largest_force_ev_per_angstrom": 0.021, "relaxed_positions_of_atoms_that_moved_over_0.15_angstrom": {"La1": [0.88, 6.49, 3.71], "La2": [10.38, 5.52, 6.1], "La4": [4.38, 1.36, 1.92], "La7": [7.17, 10.5, 4.99], "La8": [1.74, 6.75, 9.54], "La15": [2.13, 2.92, 4.61], "La16": [11.11, 10.24, 5.69], "La18": [11.44, 8.71, 11.89], "O25": [2.13, 4.68, 2.84], "O27": [1.44, 8.23, 2.34], "O30": [10.2, 4.0, 8.13], "O35": [4.67, 6.51, 0.91], "O36": [1.48, 9.92, 4.5], "O38": [3.24, 3.92, 12.86], "O39": [-0.28, 6.91, 8.32], "O40": [10.05, 8.68, 1.52], "O43": [4.75, 7.83, 3.16], "O46": [10.75, 10.53, 3.33], "O52": [9.86, 7.78, 9.76], "O53": [4.04, 6.25, 10.46], "O54": [8.48, 6.33, 4.88], "O56": [6.86, 7.84, 1.64], "O58": [8.54, 9.23, 3.52], "O59": [6.15, 5.48, 2.68], "O67": [4.84, 9.71, 4.94], "O68": [2.02, 2.12, 2.22], "O69": [11.09, 5.85, 0.86], "O71": [7.68, 9.34, 11.07], "O72": [10.61, 4.71, 10.54], "O76": [5.2, 8.56, 11.09], "O77": [10.8, 5.02, 3.61], "O78": [3.35, 10.05, 2.76], "O79": [0.68, 6.66, 11.59], "O82": [1.33, 10.65, 7.44], "O83": [10.35, 8.97, 7.49], "O85": [9.94, 3.32, 5.24], "O86": [1.0, 10.64, 1.85], "O87": [0.89, 3.85, 0.7], "Si91": [1.73, 9.72, 2.92], "Si92": [3.98, 7.55, 11.46], "Si96": [6.75, 8.06, 10.86], "Si97": [-0.31, 5.58, 12.21], "Si105": [2.23, 3.64, 1.62], "Si106": [5.66, 6.93, 2.17], "Si107": [11.01, 8.07, 8.63]}}]}